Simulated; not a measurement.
{"material": "amorphous Si₉₁Mg₉ oxide", "family": "silicate glasses and oxynitrides", "design": {"base": "Si", "second": "Mg", "second_percent": 9, "third": null, "third_percent": 0, "fourth": null, "fourth_percent": 0, "nitrogen": 0}, "nominal_atomic_percent": {"Mg": 3.09, "O": 65.64, "Si": 31.27}, "method": "One cell of this glass, which learned potentials quenched from the melt and DFT then relaxed. One cell's values scatter about the glass's. Springs kept the hot anions from pairing. So fast a quench leaves more disorder than a real glass has, and the composition may really crystallise or unmix. VASP then calculated the cells in r²SCAN+rVV10 at one k-point, without spin. A cell counts as relaxed if no force is over 0.15 eV/Å. A learned potential proposes how the ions follow a strain or a field, and directions in which it slides are pinned. That can leave one cell's modulus a fifth too high. The moduli are Voigt's averages, an upper bound. Neighbours are counted within 1.32 times the cation's usual distance to its three nearest anions, and their means are over the cations. The mean bond length averages each kind of bond's median. The formation energy is from the elements' crystals and molecules, whose runs had their own cutoff and k-meshes, with no correction. The electrons' responses are plain r²SCAN's. The spectrum is of independent electrons on a finer mesh, with the empty bands raised by HSE06's shift. Tauc's line is fitted where α is 30,000 to 200,000 per cm, and no gap is given where it ends well below the cells' lowest transitions. The index is at 633 nm, from ε∞ in a finite field, with that spectrum's dispersion.", "check_against_measurements": {"summary": "Against measurements on dense films and bulk glasses of oxides and oxynitrides, this method's mean error, and its root-mean-square error in a change, were: density 1% low and 5% (45 cases); Young's modulus 18% low and 21% (29 cases); index 1% high and 3% (34 cases); dielectric constant κ 3% low and 37% (76 cases); Tauc gap 13% low and 23% (31 cases, and 1 with no value). Over amorphous materials of all sorts, they were 1% high and 2% for 50 bond lengths, and 1% high and 13% for 53 coordination numbers. No formation energy or thermal conductivity was compared.", "properties": {"density": {"bar": "met", "least_change_taken_as_resolved": "12%"}, "Young's modulus": {"bar": "missed, with an error in a change of 21% (23% among films), against a bar of 11% and 64% for predicting no change", "least_change_taken_as_resolved": "26%"}, "refractive index": {"bar": "missed, with an error in a change of 4.1% among films, against a bar of 3.5% and 19% for predicting no change", "least_change_taken_as_resolved": "7%"}, "dielectric constant κ": {"bar": "missed, with an error in a change of 37% (45% among films), against a bar of 15% and 90% for predicting no change", "least_change_taken_as_resolved": "57%"}, "Tauc gap": {"bar": "missed, with an error in a change of 23%, against a bar of 9% and 39% for predicting no change", "least_change_taken_as_resolved": "26%"}, "mean bond length": {"bar": "missed, with an error in a change of 2.7% among films, against a bar of 2% and 22% for predicting no change", "least_change_taken_as_resolved": "4%"}, "mean coordination number": {"bar": "missed, with an error in a change of 13% (15% among films), against a bar of 10% and 69% for predicting no change", "least_change_taken_as_resolved": "17%"}}}, "atoms_in_the_cell": {"Mg": 3, "O": 65, "Si": 31}, "density_g_per_cm3": 2.424, "youngs_modulus_gpa": 77.531, "mean_coordination": 4.0, "mean_bond_length_angstrom": 1.652, "formation_energy_ev_per_atom": -2.977, "static_dielectric_constant": 4.542, "refractive_index": 1.508, "tauc_gap_ev": 7.219, "bulk_modulus_gpa": 49.037, "shear_modulus_gpa": 31.351, "electronic_dielectric_constant": 2.25, "hse06_gap_between_levels_at_gamma_ev": 6.109, "failures": [], "structure_from_the_learned_potential": {"cubic_cell_side_angstrom": 11.094, "positions_angstrom": {"Mg": [[4.225, 9.378, 3.179], [4.014, 9.923, 0.217], [1.405, 10.31, 1.443]], "O": [[2.828, 8.969, 4.394], [0.587, 5.892, 9.443], [9.153, 6.532, 0.598], [4.563, 8.084, 6.596], [9.814, 2.089, 9.443], [7.252, 1.891, 8.729], [8.084, 1.717, 2.808], [4.825, 10.738, 6.32], [7.435, 8.731, 10.224], [5.861, 1.665, 4.978], [4.778, 5.89, 1.958], [8.294, 9.069, 7.593], [0.7, 10.344, 8.385], [0.858, 5.352, 4.475], [3.812, 3.36, 5.499], [0.492, 7.601, 0.477], [4.384, 5.448, 7.02], [6.892, 7.012, 8.346], [9.825, 7.985, 2.647], [5.373, 3.901, 3.561], [0.342, 7.923, 4.799], [11.03, 3.994, 7.699], [2.293, 6.304, 2.525], [5.085, 2.996, 7.717], [10.911, 5.439, 2.045], [4.958, 0.274, 10.519], [2.751, 6.372, 11.085], [8.461, 3.907, 4.45], [0.615, 9.818, 3.087], [10.19, 4.284, 10.816], [9.13, 9.124, 5.054], [8.035, 1.923, 0.183], [5.739, 10.277, 3.871], [2.518, 3.656, 7.689], [9.245, 6.49, 4.683], [8.594, 10.945, 9.794], [0.876, 1.566, 7.186], [3.896, 8.284, 1.437], [1.776, 8.062, 9.251], [11.083, 6.419, 6.857], [1.122, 2.779, 9.645], [9.192, 5.753, 8.443], [11.01, 2.153, 0.804], [6.95, 4.478, 8.811], [8.688, 4.132, 1.887], [10.446, 2.634, 3.307], [3.407, 10.736, 1.947], [7.533, 5.405, 6.356], [1.581, 3.691, 2.479], [6.898, 5.95, 3.755], [2.116, 10.167, 10.684], [7.41, 10.915, 5.881], [2.394, 6.782, 6.089], [7.589, 10.652, 1.15], [3.257, 9.878, 8.227], [1.035, 10.4, 5.723], [9.85, 11.044, 6.778], [3.467, 2.056, 0.841], [1.51, 1.141, 2.381], [5.839, 1.596, 1.505], [5.783, 9.412, 8.402], [5.383, 2.942, 10.315], [3.726, 1.784, 3.533], [9.647, 9.217, 0.395], [4.487, 6.335, 4.537]], "Si": [[0.561, 2.439, 2.263], [9.808, 7.935, 4.24], [10.754, 5.518, 8.159], [6.156, 3.078, 8.904], [3.155, 1.212, 2.183], [7.648, 5.65, 7.965], [7.377, 1.154, 1.462], [4.565, 9.535, 7.345], [7.13, 8.577, 8.621], [1.176, 5.211, 2.884], [0.93, 6.531, 5.576], [9.688, 5.065, 1.038], [4.751, 2.658, 4.392], [1.125, 2.932, 8.015], [8.885, 3.084, 3.129], [8.657, 10.043, 6.336], [0.357, 0.03, 7.002], [5.951, 0.031, 5.182], [10.822, 2.836, 10.451], [3.952, 3.878, 7.005], [10.067, 7.809, 1.057], [3.999, 6.696, 6.042], [4.907, 1.684, 0.133], [1.342, 9.449, 4.435], [8.019, 5.43, 4.815], [8.383, 1.44, 9.771], [1.948, 9.672, 9.155], [3.46, 6.735, 1.446], [1.406, 6.957, 10.351], [8.269, 9.893, 10.972], [5.359, 5.511, 3.434]]}}, "structure_relaxed_by_dft": {"cubic_cell_side_angstrom": 11.076, "positions_angstrom": {"Mg": [[4.221, 9.365, 3.166], [4.014, 9.901, 0.213], [1.414, 10.286, 1.434]], "O": [[2.837, 8.949, 4.389], [0.578, 5.875, 9.433], [9.131, 6.523, 0.595], [4.575, 8.081, 6.578], [9.8, 2.077, 9.427], [7.23, 1.88, 8.718], [8.064, 1.705, 2.82], [4.8, 10.732, 6.286], [7.41, 8.711, 10.212], [5.864, 1.668, 4.965], [4.781, 5.883, 1.944], [8.293, 9.042, 7.588], [0.692, 10.329, 8.367], [0.857, 5.338, 4.474], [3.813, 3.365, 5.485], [0.499, 7.588, 0.479], [4.393, 5.445, 7.013], [6.849, 7.005, 8.331], [9.811, 7.97, 2.646], [5.379, 3.896, 3.545], [0.353, 7.913, 4.792], [10.985, 3.988, 7.686], [2.292, 6.294, 2.52], [5.055, 2.981, 7.718], [10.888, 5.428, 2.048], [4.955, 0.276, 10.503], [2.751, 6.349, 11.06], [8.45, 3.897, 4.462], [0.622, 9.786, 3.072], [10.168, 4.27, 10.803], [9.122, 9.112, 5.05], [8.02, 1.909, 0.19], [5.743, 10.265, 3.845], [2.496, 3.682, 7.656], [9.248, 6.474, 4.687], [8.579, 10.918, 9.779], [0.88, 1.572, 7.165], [3.886, 8.273, 1.43], [1.77, 8.047, 9.231], [11.071, 6.422, 6.854], [1.125, 2.779, 9.625], [9.161, 5.765, 8.431], [11.003, 2.134, 0.803], [6.931, 4.467, 8.797], [8.664, 4.12, 1.891], [10.428, 2.623, 3.307], [3.405, 10.716, 1.939], [7.501, 5.406, 6.346], [1.584, 3.681, 2.472], [6.907, 5.95, 3.737], [2.12, 10.15, 10.663], [7.383, 10.878, 5.887], [2.401, 6.769, 6.077], [7.568, 10.626, 1.157], [3.25, 9.859, 8.203], [1.035, 10.387, 5.708], [9.83, 11.038, 6.763], [3.447, 2.054, 0.839], [1.505, 1.126, 2.397], [5.821, 1.596, 1.513], [5.784, 9.428, 8.376], [5.373, 2.946, 10.311], [3.719, 1.787, 3.53], [9.632, 9.203, 0.396], [4.497, 6.323, 4.527]], "Si": [[0.562, 2.426, 2.267], [9.799, 7.922, 4.238], [10.721, 5.517, 8.149], [6.138, 3.071, 8.895], [3.144, 1.208, 2.185], [7.617, 5.648, 7.954], [7.358, 1.146, 1.472], [4.561, 9.534, 7.322], [7.113, 8.566, 8.608], [1.175, 5.2, 2.882], [0.933, 6.52, 5.572], [9.662, 5.056, 1.04], [4.752, 2.66, 4.381], [1.115, 2.941, 7.995], [8.867, 3.074, 3.137], [8.644, 10.023, 6.333], [0.354, 0.038, 6.984], [5.944, 0.034, 5.163], [10.808, 2.826, 10.436], [3.942, 3.881, 6.995], [10.054, 7.794, 1.057], [4.007, 6.691, 6.031], [4.893, 1.686, 0.14], [1.349, 9.43, 4.426], [8.012, 5.424, 4.813], [8.368, 1.432, 9.755], [1.942, 9.655, 9.133], [3.457, 6.72, 1.436], [1.405, 6.939, 10.332], [8.251, 9.869, 10.959], [5.369, 5.508, 3.417]]}}, "run_times": ["melt and quench on the learned potential PET-MAD-S 1.6, 3 runs (99 atoms): 3,686 to 6,703 s each on 4 vCPUs (AMD EPYC, Intel Xeon).", "r²SCAN+rVV10 relaxation in VASP, 6 runs (99 atoms): 235 to 342 s each on 16 vCPUs (AMD EPYC, Intel Xeon).", "r²SCAN response to a field in VASP, 4 runs (99 atoms): 782 to 1,574 s each on 16 vCPUs (AMD EPYC, Intel Xeon).", "r²SCAN+rVV10 force constants in VASP, 4 runs (99 atoms): 446 to 875 s each on 16 vCPUs (AMD EPYC, Intel Xeon).", "r²SCAN+rVV10 elastic constants in VASP, 6 runs (99 atoms): 405 to 844 s each on 16 vCPUs (AMD EPYC, Intel Xeon).", "HSE06 levels in VASP, 4 runs (99 atoms): 158 to 330 s each on 16 vCPUs (AMD EPYC, Intel Xeon).", "r²SCAN optical spectrum in VASP, 4 runs (99 atoms): 366 to 507 s each on 16 vCPUs (AMD EPYC, Intel Xeon).", "melt and quench on the learned potential PET-MAD-S 1.6 (with VASP's single points, to correct its pressure), 3 runs (99 atoms): 7,335 to 9,471 s each on 4 vCPUs (AMD EPYC).", "r²SCAN response to a field in VASP (again, by damped steps, as the Born charges had missed their sum rule), 2 runs (99 atoms): 947 to 1,035 s each on 16 vCPUs (Intel Xeon)."]}